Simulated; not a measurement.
{"step": "SiHCl3* → SiCl3* + H*", "covered_by": "PF3*, 6 in the cell, or 3.8 a nm²", "face": "PtSi(011)", "about": "Part of a network of reactions for the thermal atomic layer deposition of PtSi on itself. The slab was cut from the crystal at rev-vdW-DF2's lattice (a = 5.657, b = 3.626, c = 5.967 Å), and is 8.2 Å thick, with its lowest 50% of atoms held and Si outermost. In rev-vdW-DF2 it had the lowest surface energy of 37 endings of 9 low-index faces that aren't polar, each in its smallest cell, at chemical potentials midway between those of the film's equilibria with its two neighbouring solids. In rev-vdW-DF2's tests of this slab with Cl, CO and an adatom, a finer k-mesh than the energies' moved an energy of adsorption by up to 0.02 eV (1.4%), and more held layers by 0.11 eV (9.7%), where the percentages are of those energies' mean size.", "method": "Plane-wave PAW DFT in our DFT code. rev-vdW-DF2 made the structures and vibrations, from starts that learned potentials proposed, and r²SCAN+rVV10, optB88-vdW and RPBE are single points on those structures. optB88-vdW is close kin to rev-vdW-DF2, so their agreement shows little. RPBE has no dispersion, so it binds large fragments too weakly, to the slab and to each other. A star marks what is adsorbed. Energies are electronic, with no zero-point energy unless they say so. PET-MAD ran with D3 dispersion. The slab is Pt48Si48, with its lowest 48 atoms held, in a cell of 1.58 nm² by 27.5 Å, with a dipole correction. Its k-mesh is 2×2 shifted for structures and 2×2 shifted for energies, which are extrapolated from a Gaussian smearing of 0.2 eV. Each energy had a search for lower electronic states. rev-vdW-DF2's also tested for a magnet, and the other methods have spin only where it found one. In a bond or a structure the slab's atoms are marked (s) and the layer's (l), and z is from the slab's highest atom under the layer alone. Atoms count as bonded within 1.22 times the sum of their covalent radii plus 0.1 Å, and hollows of different stacking aren't told apart. Wavenumbers are with the slab held still, so by the reduced mass the stretch of a bond to one of its atoms is too low, by up to about half where that atom is much the lighter. The layer is held still too, so the stretch of a heavy atom's bond to one of its light atoms can be several times too low. The layer's copies are spectators, and whatever the equation names is added to them. Every structure has that same count, which stay whole on the slab but are arranged anew, and its energy is taken against the layer alone, as its own search arranged it, which needn't be the lowest way. What is added can squeeze the spectators into the rest of a small cell, which can cost more than on a wide face at this coverage. Only a metal atom that is added, bare or in a complex, may bond to spectators, and not if one of its ligands is their like. Any other bond to one counts as another species, and so as another step. Whether such a layer would form, or last at a process's temperature, isn't tested here. Each reactant and product is at its lowest found, in a cell of its own with the whole layer. But SiHCl3* was sought by landing the free molecule, so a lower form may lie behind a barrier. A path may pass through such a form, and the values still count from the given one.", "the_layer_alone_in_rev-vdW-DF2": {"copies_by_their_bonds": {"P to 2 Si": 2, "P to 1 Si": 2, "P to 1 Pt": 2}}, "search": "The learned potential PET-MAD began 18 scans and 40 guesses with the bonds half made, tried tops in 112 further arrangements of the spectators, and refined the lowest. A further search put DFT's top on the clean face among the spectators. DFT tried only the lowest few paths, and a lower one may exist. Moves between sites, of the spectators too, are taken to be faster than the step.", "known_errors": ["Against 15 barriers of small molecules on Ru, Rh, Ir and NiAl, derived from measurements (three are those of functionals that match molecular beams, one of them RPBE), the mean absolute error was 0.41 eV (46% of the mean size) in rev-vdW-DF2, 0.50 (55%) in r²SCAN+rVV10, 0.35 (39%) in optB88-vdW and 0.16 (18%) in RPBE. On average rev-vdW-DF2 put the 7 from the gas 0.56 eV (77%) too low, the 5 splittings on the surface 0.29 eV (31%) too low and the 3 recombinations 0.28 eV (22%) too high. In rev-vdW-DF2, 29 differences between them of over 0.2 eV (0.87 on average) were 58% off, and 86% had the right sign. So rev-vdW-DF2 missed our pass mark (0.2 eV and 25%, with differences under 50% off and 85% right in sign). RPBE met it. Trends between faces are barely tested. No measured case had a halogen, a precursor or a large ligand, or was on Mo or a silicide.", "That check is of clean faces. Among spectators only two values were checked, water's binding among O on Ru and CO's barrier to burning among O on Rh (with 0.44 of a layer, against the measured 0.5), and the mean absolute error was 0.18 eV (20% of the mean size) in rev-vdW-DF2, 0.33 (37%) in r²SCAN+rVV10, 0.18 (21%) in optB88-vdW and 0.27 (30%) in RPBE. These are too few for a pass.", "A lower arrangement may exist. A fragment that is no step's reactant has seldom had such a start.", "Of 161 random states and tops on covered faces, a search twice as long from another seed found one lower by over 0.1 eV for 29 (18%), by 1.12 eV at most, and only a higher one for 25. It found one for 1 of the 2 that had none.", "In 14 random cases with no spin in the narrower cells, VASP's r²SCAN+rVV10 gave the saddles' heights over their two ends within 0.008 eV of this program's on average (1.0% of their mean size), and 0.04 eV at worst."], "outcome": "The top is a saddle that was converged on DFT's forces, with a negative curvature along its mode. DFT relaxations from its two sides gave the structures before and after it. Those could stop at 0.05 eV/Å, so either may be a shelf and no true minimum.", "top_above_the_reactants_eV": {"covered": {"rev-vdW-DF2": 0.44, "r²SCAN+rVV10": 0.38, "optB88-vdW": 0.51, "RPBE": 0.62, "range": "0.24 eV, 49% of their mean size (0.13 eV without RPBE)"}, "clean": {"rev-vdW-DF2": 0.31, "r²SCAN+rVV10": 0.29, "optB88-vdW": 0.38, "RPBE": 0.34}}, "top_above_the_free_molecule_eV": {"covered": {"r²SCAN+rVV10": -0.09, "optB88-vdW": -0.17, "RPBE": 1.31, "signs": "differ, but only by RPBE's"}, "clean": {"rev-vdW-DF2": -0.07, "r²SCAN+rVV10": -0.12, "optB88-vdW": -0.11, "RPBE": 0.57}}, "rise_of_the_top_from_the_clean_face_eV": {"r²SCAN+rVV10": 0.04, "RPBE": 0.74, "signs": "differ"}, "rates": {"about": "By transition-state theory, at kT/h over the highest in free energy of the top and the two sides, with no tunnelling, diffusion or count of equivalent paths. Where two fragments meet, a constant is per site, and is to be multiplied by both coverages. The adsorbate's atoms vibrate harmonically on a rigid slab, with imaginary modes and those under 50 cm⁻¹ raised to that, which understates the entropy of what is loosely bound. They leave out the layer's own vibrations and the entropy of its arrangements. The products apart have no energy here, so no rise to them is counted.", "°C": [200, 300, 400], "forward": {"rev-vdW-DF2_zero_point_change_to_the_top_eV": -0.09, "rev-vdW-DF2_prefactor_over_the_top_at_300_°C_per_s": "7.5e+11", "log10_rate_constant_per_s": {"rev-vdW-DF2": [8.0, 8.7, 9.2], "r²SCAN+rVV10": [8.7, 9.3, 9.7], "optB88-vdW": [7.4, 8.2, 8.8], "RPBE": [6.2, 7.2, 7.9], "range": [2.5, 2.1, 1.8], "range_without_RPBE": [1.3, 1.1, 0.9]}}, "from_the_gas": {"about": "Of an ideal gas that is trapped at every collision, and then either leaves or takes this step, on 15 sites a nm². It assumes a free way to where the path begins, which may be a ready hole in the layer, so the real chance may be orders of magnitude lower.", "collisions_per_site_and_s_at_10_Pa": [6900.0, 6300.0, 5800.0], "log10_chance_per_collision_if_the_way_in_is_free": {"rev-vdW-DF2": [-3.8, -3.8, -3.7], "r²SCAN+rVV10": [-3.0, -3.1, -3.1], "optB88-vdW": [-2.2, -2.4, -2.5], "RPBE": [-17.9, -15.3, -13.5], "range": [15.7, 12.9, 11.0], "range_without_RPBE": [1.6, 1.4, 1.2]}}}, "in_rev-vdW-DF2": {"apart": {"SiHCl3*": "it lies clear of the slab"}, "along_the_path": {"before": {"eV_against_the_top_on_the_structures_mesh": -0.43, "parting_Si2–H3_Å": 1.47, "bonded": "it lies clear of the slab"}, "top": {"eV_against_the_top_on_the_structures_mesh": 0.0, "parting_Si2–H3_Å": 1.63, "bonded": "H to 1 Si"}, "after": {"eV_against_the_top_on_the_structures_mesh": -1.07, "parting_Si2–H3_Å": 3.14, "bonded": "Si to 1 Si; H to 1 Si"}}, "at_the_top": {"bonds_to_the_slab_Å": {"H3–Si(s)": [1.8]}, "own_bonds_Å": {"Cl1–Si2": 2.08, "Si2–H3": 1.63, "Si2–Cl4": 2.06, "Si2–Cl5": 2.06}, "bader_charge_e": -0.21, "bader_charges_e": {"Cl1": -0.71, "Si2": 2.44, "H3": -0.52, "Cl4": -0.72, "Cl5": -0.7}, "work_function_eV": {"the_layer_alone": 5.01, "with_it": 5.39}, "wavenumbers_cm-1": "157i 40 60 71 78 100 137 179 206 342 517 530 580 724 1294", "to_the_nearest_spectators_Å": ["Cl5–F(l) 2.92", "Cl4–F(l) 3.04", "Cl5–F(l) 3.13"], "structure_Å": "Cl1 0.00 0.00 3.92; Si2 0.02 -1.78 2.85; H3 0.11 -0.98 1.44; Cl4 1.82 -2.71 3.25; Cl5 -1.48 -2.86 3.75; Si(s) 0.53 -0.17 -0.12; F(l) -3.86 -3.39 2.15; F(l) 4.30 -1.39 2.08; F(l) -0.91 -5.74 2.68"}}, "notes": ["In RPBE the reactant lies above the free molecule at this structure, so barriers and rates from that state mean little there."], "run_times": ["a search for a fragment's layers with the learned potential PET-MAD (144 atoms): 4,446 s on 16 vCPUs (AMD EPYC).", "anneals by molecular dynamics, and relaxations with a learned potential, and not DFT (120 atoms): 120 s on one shared H100.", "relaxations with a learned potential, and not DFT (120 atoms): 2 s on one shared H100.", "rev-vdW-DF2 relaxation of a slab in our DFT code, 5 runs (120 atoms): 235 to 530 s each on 16 vCPUs (AMD EPYC, Intel Xeon).", "rev-vdW-DF2 single point on a slab in our DFT code, with a search for lower electronic states, 4 runs (120 to 125 atoms): 42 to 519 s each on 16 vCPUs (AMD EPYC, Intel Xeon).", "a search for a fragment's poses with the learned potential PET-MAD (101 atoms): 455 s on 16 vCPUs (AMD EPYC).", "a search for a step's saddles with the learned potential PET-MAD, 3 runs (101 to 125 atoms): 2,045 to 3,346 s each on 16 vCPUs (AMD EPYC, Intel Xeon).", "a search for a fragment's poses among spectators with the learned potential PET-MAD (125 atoms): 759 s on 16 vCPUs (AMD EPYC).", "rev-vdW-DF2 search for a saddle and its ends in our DFT code, with the learned potential PET-MAD choosing the steps, 3 runs (125 atoms): 1,070 to 1,367 s each on 16 vCPUs (AMD EPYC, Intel Xeon).", "r²SCAN+rVV10 single point on a slab in our DFT code, with a search for lower electronic states, 2 runs (120 to 125 atoms): 362 to 677 s each on 16 vCPUs (Intel Xeon).", "optB88-vdW single point on a slab in our DFT code, with a search for lower electronic states, 2 runs (120 to 125 atoms): 109 to 180 s each on 16 vCPUs (Intel Xeon).", "RPBE single point on a slab in our DFT code, with a search for lower electronic states, 2 runs (120 to 125 atoms): 96 to 107 s each on 16 vCPUs (Intel Xeon).", "rev-vdW-DF2 force constants of an adsorbate by finite differences in our DFT code (125 atoms): 2,542 s on 16 vCPUs (Intel Xeon)."]}